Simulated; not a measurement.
{"material": "amorphous SiO₂/largely crystalline HfO₂ with an oxide layer of 75% Be and 25% Th", "family": "dipole layers between amorphous silica and largely crystalline hafnia", "design": {"dopant": "Be", "codopant": "Th", "share": 25}, "added_cations_1e14_per_cm2": {"Be": 5.44, "Th": 1.81}, "method": "Learned potentials made this structure. NEP89 quenched the two films, and PET-MAD relaxed them, and then, with every mass set to 25 u, melted the middle of the stack at 5000 K, held it at 3200 K for 4.5 ps, cooled it to 1400 K in 9 ps and then to 100 K, and relaxed it. r²SCAN at 500 eV (PAW, Γ point, dipole correction) then relaxed it for up to 12 steps, towards 0.12 eV/Å. Atoms tagged 0 stayed where the potentials put them, and those tagged 2 moved as one body. The undoped stacks' and crystalline oxides' values were calculated beforehand in the DFT code, with the same PAW files. A threshold shift is the vacuum step of a blank, which is the same stack with a layer of HfO₂, less this stack's.", "check_against_measurements": "This method missed its check: for six elements, differences between mean shifts were 0.32 V off, where 0.25 was allowed and predicting no change gives 0.44. That supports a large change's direction, and not its size. The other quantities are unchecked. No measured shift was compared for Be. No measured shift was compared for Th.", "limits": "There is no silicon channel, gate metal or fixed charge, and the layer was put at the interface by hand. The potentials have no explicit long-range electrostatics. PET-MAD's energies favour large dipoles more than r²SCAN's do, so it probably exaggerates differences between layers. The slab's free faces can set its gap. The melt's height is fixed by an assumed volume for each oxide, which the added thickness mostly repeats.", "note": "This is one small glass. Its step scatters from glass to glass by 0.6 to 1.2 V, depending on the layer, so only the mean of many is a prediction. A state's shares are as the DFT code divides it among the atoms, and another division would give other shares.", "zero_of_the_shifts": "The blank only adds HfO₂ to HfO₂, which should shift nothing, yet its vacuum step lies 0.26 ± 0.05 V from that of the stack with no layer, for an unknown cause. So the zero of these shifts is unsure by about that much, and those from the blank were mostly more negative than the measured ones. This layer's mean shift is negative from the blank and positive from the stack with no layer, so the calculation doesn't show which way it moves a threshold.", "threshold_shift_of_all_cells_V": {"mean": -0.109, "standard_error": 0.065, "cells": 127, "mean_from_the_stack_with_no_layer": 0.157}, "r2SCAN": {"vacuum_step_hafnia_less_silica_eV": -2.172, "slab_gap_eV": 3.712, "highest_filled_state_shares": {"O": 0.95, "Si": 0.02, "Hf": 0.01, "Th": 0.0, "Be": 0.02}, "lowest_empty_state_shares": {"O": 0.4, "Si": 0.0, "Hf": 0.6, "Th": 0.0, "Be": 0.0}, "threshold_shift_V": 1.256, "largest_force_left_eV_per_angstrom": 0.115, "dopants": {"Be": {"effective_coordination_number": 3.04, "oxygen_bond_angstrom": 1.559, "share_of_its_oxygens_on_Si": 0.69, "share_of_its_oxygens_on_Hf": 0.38}, "Th": {"effective_coordination_number": 5.01, "oxygen_bond_angstrom": 2.295, "share_of_its_oxygens_on_Si": 0.27, "share_of_its_oxygens_on_Hf": 0.55}}, "Si_O_Si_bridges": 38, "oxygens_on_one_Si": 19, "O_O_bonds": 0}, "structure_from_the_learned_potentials": {"cell_angstrom": [10.5, 10.5, 29.0], "elements": "O O O O O O O O O O Si O O Si O Si O Si Si Si O O Si O Si Si O O O O O O O O O Si Si Si Si O O O O Si Si Si Si O O O O O O Si O Si Si Si O Si Si O O O Si O O O O O O O O O Hf O O Hf O O O O Hf Hf O Hf Hf O O O O O O O Hf Hf Hf O O O Hf O O O O Hf O O O O O Hf Hf O O O O Hf O O O Hf Hf O O Hf Hf O O O Hf O Hf O O Hf Hf O Hf O Hf O O O O Th O O Be Be Be O O Be O O Be O O O Be Th", "tags": "111111010110011001101100110001111110100000001100101011010100010101000000212212122222111121121111122112211112221212222211212122112222211111212211111111111111111111", "positions_angstrom": [[9.922, 4.587, 13.554], [6.422, 9.347, 13.193], [10.227, 10.272, 13.761], [1.212, 0.56, 10.522], [9.845, 4.392, 11.004], [1.291, 5.132, 17.734], [4.453, 9.65, 7.202], [1.524, 5.381, 12.232], [8.537, 1.467, 6.753], [8.696, 6.835, 11.246], [9.43, 4.699, 15.087], [7.376, 3.233, 5.44], [0.946, 4.693, 7.442], [4.592, 1.89, 12.224], [5.577, 0.509, 11.232], [6.876, 3.673, 9.364], [5.668, 2.308, 6.965], [6.185, 9.042, 14.802], [1.714, 2.087, 10.774], [7.638, 4.477, 6.481], [7.407, 4.741, 10.403], [6.99, 2.095, 9.816], [7.037, 1.801, 6.226], [3.736, 7.984, 9.261], [0.153, 10.076, 15.336], [10.386, 10.257, 10.012], [4.227, 7.091, 6.854], [0.634, 2.072, 7.034], [2.06, 8.692, 7.336], [9.643, 9.68, 11.344], [9.467, 6.236, 15.715], [4.447, 6.231, 11.122], [4.314, 5.042, 17.768], [8.288, 5.196, 17.897], [1.049, 8.2, 12.806], [10.15, 5.696, 7.466], [10.083, 8.995, 12.777], [1.544, 3.213, 7.772], [5.978, 0.838, 9.613], [6.539, 0.26, 5.849], [0.088, 8.867, 9.168], [5.784, 6.479, 8.831], [7.687, 3.846, 7.979], [4.573, 2.698, 8.091], [5.401, 9.445, 11.947], [4.963, 7.237, 10.018], [0.469, 8.68, 7.586], [9.09, 5.178, 6.341], [5.82, 8.465, 10.732], [5.279, 3.87, 9.006], [8.97, 7.98, 13.466], [10.352, 9.984, 6.81], [3.237, 1.904, 11.369], [1.552, 3.973, 16.518], [9.738, 0.863, 8.94], [0.346, 4.305, 12.244], [5.798, 6.813, 7.224], [8.864, 5.513, 10.412], [4.536, 1.378, 9.047], [9.944, 0.983, 7.34], [3.575, 8.362, 7.672], [0.108, 3.843, 15.87], [6.461, 5.6, 6.395], [5.27, 3.32, 12.273], [6.073, 9.755, 7.065], [6.31, 0.001, 15.552], [9.519, 5.755, 8.959], [6.605, 8.215, 6.913], [3.15, 3.108, 7.431], [6.627, 10.364, 8.481], [1.504, 2.949, 9.359], [10.481, 7.232, 7.069], [4.657, 1.281, 21.742], [6.37, 7.82, 19.41], [1.155, 8.002, 23.132], [1.152, 9.256, 21.549], [1.834, 2.729, 17.533], [6.403, 5.418, 22.031], [10.16, 0.884, 16.171], [1.157, 6.53, 21.744], [6.403, 4.043, 23.502], [8.151, 9.258, 21.549], [9.904, 5.419, 22.032], [4.656, 2.75, 23.133], [8.032, 10.336, 17.843], [1.207, 3.819, 19.454], [9.676, 1.04, 18.062], [2.853, 4.316, 15.656], [8.154, 6.533, 21.742], [8.281, 7.727, 17.793], [4.912, 2.296, 18.391], [1.157, 4.005, 21.552], [7.19, 7.95, 15.457], [6.359, 10.387, 19.843], [2.886, 6.617, 18.32], [1.11, 9.082, 19.44], [3.011, 1.173, 18.392], [2.906, 1.603, 23.559], [2.904, 4.044, 23.51], [1.79, 9.873, 15.264], [8.299, 3.907, 19.365], [9.9, 1.604, 23.559], [2.906, 6.854, 23.56], [6.391, 4.713, 19.792], [7.806, 2.311, 18.241], [4.731, 9.049, 19.394], [10.027, 5.198, 19.8], [6.404, 9.294, 23.507], [8.155, 1.286, 21.733], [4.654, 6.533, 21.74], [3.001, 10.424, 19.948], [9.902, 0.168, 22.032], [4.548, 3.89, 19.466], [6.403, 6.852, 23.559], [9.904, 6.854, 23.558], [4.66, 9.257, 21.547], [4.651, 4.005, 21.551], [2.904, 0.168, 22.032], [5.984, 2.33, 15.904], [10.092, 2.684, 19.246], [1.153, 1.281, 21.749], [2.932, 8.822, 14.01], [4.656, 8.002, 23.131], [9.797, 10.414, 19.853], [2.905, 9.295, 23.501], [8.154, 2.752, 23.128], [6.338, 1.016, 17.51], [9.913, 8.751, 15.872], [8.154, 4.01, 21.546], [6.409, 1.601, 23.556], [8.153, 8.003, 23.133], [9.903, 4.046, 23.503], [6.407, 0.166, 22.031], [9.915, 7.911, 19.591], [2.832, 2.634, 19.836], [9.9, 6.605, 17.969], [8.073, 9.018, 19.408], [4.461, 7.674, 17.726], [1.154, 2.754, 23.136], [4.652, 8.562, 14.982], [2.905, 5.416, 22.036], [9.899, 9.295, 23.504], [1.198, 0.173, 18.188], [2.914, 7.951, 19.776], [2.88, 5.219, 19.888], [6.457, 6.587, 17.278], [3.859, 9.363, 12.339], [1.236, 7.668, 17.861], [8.018, 7.05, 12.577], [8.953, 7.777, 15.125], [5.648, 1.25, 14.852], [2.964, 6.86, 13.753], [8.012, 4.02, 15.281], [1.702, 6.731, 12.834], [5.526, 4.916, 15.521], [0.96, 2.802, 12.021], [6.589, 3.719, 15.549], [4.548, 10.402, 17.816], [6.701, 6.396, 13.052], [4.712, 1.176, 13.648], [4.224, 4.578, 16.267], [4.871, 5.435, 13.097]]}, "structure_after_r2SCAN": {"cell_angstrom": [10.5, 10.5, 29.0], "elements": "O O O O O O O O O O Si O O Si O Si O Si Si Si O O Si O Si Si O O O O O O O O O Si Si Si Si O O O O Si Si Si Si O O O O O O Si O Si Si Si O Si Si O O O Si O O O O O O O O O Hf O O Hf O O O O Hf Hf O Hf Hf O O O O O O O Hf Hf Hf O O O Hf O O O O Hf O O O O O Hf Hf O O O O Hf O O O Hf Hf O O Hf Hf O O O Hf O Hf O O Hf Hf O Hf O Hf O O O O Th O O Be Be Be O O Be O O Be O O O Be Th", "tags": "111111010110011001101100110001111110100000001100101011010100010101000000212212122222111121121111122112211112221212222211212122112222211111212211111111111111111111", "positions_angstrom": [[10.043, 4.649, 13.456], [6.486, 9.292, 13.13], [10.32, 10.226, 13.714], [1.222, 0.542, 10.509], [9.722, 4.214, 10.945], [1.404, 4.982, 17.608], [4.453, 9.65, 7.202], [1.427, 5.438, 11.857], [8.537, 1.467, 6.753], [8.804, 6.761, 11.268], [9.548, 4.64, 14.978], [7.376, 3.233, 5.44], [0.946, 4.693, 7.442], [4.607, 1.834, 12.212], [5.589, 0.481, 11.226], [6.876, 3.673, 9.364], [5.668, 2.308, 6.965], [6.223, 8.87, 14.703], [1.739, 2.066, 10.75], [7.638, 4.477, 6.481], [7.36, 4.78, 10.385], [6.986, 2.097, 9.83], [7.037, 1.801, 6.226], [3.736, 7.984, 9.261], [0.27, 9.993, 15.27], [10.386, 10.258, 9.996], [4.227, 7.091, 6.854], [0.634, 2.072, 7.034], [2.06, 8.692, 7.336], [9.632, 9.689, 11.326], [9.572, 6.159, 15.657], [4.458, 6.249, 11.125], [4.407, 4.87, 17.653], [8.422, 5.03, 17.785], [1.095, 8.177, 12.681], [10.15, 5.696, 7.466], [10.13, 8.967, 12.713], [1.544, 3.213, 7.772], [5.978, 0.838, 9.613], [6.539, 0.26, 5.849], [0.088, 8.867, 9.168], [5.784, 6.479, 8.831], [7.687, 3.846, 7.979], [4.573, 2.698, 8.091], [5.448, 9.403, 11.899], [4.967, 7.238, 10.001], [0.469, 8.68, 7.586], [9.09, 5.178, 6.341], [5.876, 8.447, 10.678], [5.279, 3.87, 9.006], [9.038, 7.958, 13.443], [10.352, 9.984, 6.81], [3.257, 1.852, 11.354], [1.66, 3.823, 16.39], [9.738, 0.863, 8.94], [0.346, 4.294, 12.084], [5.798, 6.813, 7.224], [8.859, 5.458, 10.393], [4.536, 1.378, 9.047], [9.944, 0.983, 7.34], [3.575, 8.362, 7.672], [0.219, 3.75, 15.727], [6.461, 5.6, 6.395], [5.289, 3.262, 12.271], [6.073, 9.755, 7.065], [6.264, -0.188, 15.495], [9.519, 5.755, 8.959], [6.605, 8.215, 6.913], [3.15, 3.108, 7.431], [6.627, 10.364, 8.481], [1.504, 2.949, 9.359], [10.481, 7.232, 7.069], [4.77, 1.107, 21.62], [6.482, 7.675, 19.301], [1.268, 7.828, 23.01], [1.265, 9.082, 21.426], [1.934, 2.577, 17.405], [6.516, 5.244, 21.909], [10.299, 0.815, 16.099], [1.27, 6.357, 21.622], [6.516, 3.869, 23.379], [8.264, 9.084, 21.427], [10.017, 5.246, 21.909], [4.769, 2.577, 23.011], [8.136, 10.181, 17.722], [1.32, 3.668, 19.326], [9.773, 0.895, 17.972], [2.973, 4.154, 15.538], [8.267, 6.36, 21.619], [8.392, 7.561, 17.699], [5.02, 2.141, 18.27], [1.271, 3.831, 21.43], [7.28, 7.857, 15.407], [6.466, 10.239, 19.727], [3.0, 6.466, 18.197], [1.228, 8.92, 19.318], [3.109, 1.018, 18.279], [3.019, 1.429, 23.437], [3.017, 3.87, 23.388], [1.897, 9.739, 15.192], [8.417, 3.751, 19.248], [10.013, 1.43, 23.437], [3.019, 6.681, 23.437], [6.5, 4.555, 19.662], [7.906, 2.154, 18.16], [4.835, 8.886, 19.275], [10.152, 5.041, 19.695], [6.517, 9.121, 23.385], [8.268, 1.112, 21.611], [4.768, 6.359, 21.618], [3.108, 10.26, 19.83], [10.015, -0.006, 21.91], [4.654, 3.729, 19.341], [6.516, 6.678, 23.436], [10.017, 6.68, 23.435], [4.774, 9.083, 21.424], [4.765, 3.832, 21.428], [3.017, -0.005, 21.909], [6.162, 2.182, 15.788], [10.203, 2.538, 19.133], [1.266, 1.107, 21.626], [2.956, 8.642, 13.905], [4.769, 7.828, 23.009], [9.904, 10.254, 19.744], [3.018, 9.121, 23.378], [8.267, 2.578, 23.006], [6.44, 0.855, 17.411], [10.007, 8.69, 15.83], [8.268, 3.836, 21.424], [6.522, 1.427, 23.434], [8.267, 7.829, 23.01], [10.016, 3.872, 23.381], [6.52, -0.008, 21.909], [10.033, 7.76, 19.481], [2.939, 2.476, 19.716], [10.021, 6.459, 17.854], [8.185, 8.858, 19.285], [4.588, 7.502, 17.618], [1.267, 2.58, 23.014], [4.733, 8.248, 14.794], [3.018, 5.242, 21.914], [10.012, 9.122, 23.382], [1.299, 0.015, 18.09], [3.029, 7.784, 19.663], [2.99, 5.066, 19.769], [6.587, 6.41, 17.16], [3.912, 9.266, 12.294], [1.353, 7.522, 17.745], [8.093, 7.009, 12.568], [9.036, 7.733, 15.079], [5.702, 1.102, 14.784], [2.892, 6.692, 13.627], [8.129, 3.958, 15.148], [1.693, 6.689, 12.608], [5.643, 4.755, 15.433], [1.016, 2.809, 11.996], [6.721, 3.576, 15.4], [4.643, 10.242, 17.718], [6.769, 6.396, 13.041], [4.723, 1.095, 13.623], [4.341, 4.392, 16.162], [4.944, 5.413, 13.052]]}, "run_times": ["melt and quench of 2 cells with the learned potential PET-MAD, 64 runs (162 atoms): 2,350 to 7,315 s each on 4 vCPUs (AMD EPYC, Intel Xeon).", "r²SCAN relaxation, 128 runs (162 atoms): 141 to 1,270 s each on 16 vCPUs (AMD EPYC, Intel Xeon).", "HSE06 single point, 4 runs (162 atoms): 645 to 1,052 s each on 16 vCPUs (AMD EPYC, Intel Xeon)."]}